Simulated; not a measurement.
{"material": "amorphous Ta₇₃Ti₂₇ oxide", "nominal_atomic_percent": {"O": 70.28, "Ta": 21.69, "Ti": 8.02}, "how_its_cells_were_made": "The learned potential PET-MAD-S 1.6 cooled 6 melts of about 101 atoms (starting temperature 4000 to 4400 K) at 88 to 96 K/ps, with its pressure corrected to DFT's, to 45% of their starting temperature, and then to 300 K in a few ps. VASP, in r²SCAN+rVV10 without spin, then relaxed each glass's atoms and volume at 0 K. Springs kept the hot anions from pairing. So fast a quench leaves more disorder than a real glass has, and the composition may really crystallise or unmix.", "cell": "Number 1 of 6. One cell's values scatter about the glass's.", "atoms_in_the_cell": {"O": 71, "Ta": 22, "Ti": 8}, "structure": {"method": "A learned potential's quench, last relaxed in r²SCAN+rVV10 by our DFT code.", "cubic_cell_side_angstrom": 11.148, "positions_angstrom": {"O": [[9.7, 0.09, 3.72], [2.53, 2.67, 5.68], [5.87, 1.16, 7.04], [0.97, 0.56, 6.91], [1.19, 11.11, 9.54], [4.83, 9.12, 6.86], [10.32, 5.08, 8.0], [10.81, 6.71, 1.63], [7.32, 10.38, 7.91], [2.44, 8.01, 5.5], [5.2, 6.58, 0.68], [5.07, 2.93, 4.95], [3.79, 5.24, 9.58], [2.74, 10.01, 3.68], [3.25, 1.43, 7.98], [2.59, 2.74, 2.86], [8.69, 8.23, 0.48], [11.02, 6.73, 4.7], [4.55, 5.7, 2.89], [7.58, 10.38, 1.95], [0.55, 4.43, 5.46], [8.88, 5.56, 3.28], [4.46, 9.01, 1.62], [9.13, 3.67, 5.93], [1.27, 6.15, 7.1], [1.99, 7.83, 8.59], [3.0, 0.26, 1.21], [4.99, 8.41, 4.19], [7.38, 0.61, 10.52], [9.86, 10.6, 10.93], [5.99, 3.92, 1.05], [1.88, 3.6, 8.56], [5.24, 6.03, 7.3], [0.38, 1.64, 1.57], [8.21, 5.83, 0.6], [1.68, 5.23, 3.41], [0.07, 9.54, 5.18], [0.65, 1.53, 4.33], [5.98, 2.96, 9.61], [10.46, 8.04, 7.24], [11.06, 8.32, 9.87], [10.63, 3.69, 3.37], [8.66, 3.67, 9.72], [8.86, 6.42, 5.85], [7.05, 7.56, 2.5], [3.41, 3.44, 0.44], [2.21, 7.69, 2.46], [7.98, 1.83, 7.97], [9.45, 0.7, 6.27], [1.17, 5.91, 9.89], [7.36, 4.68, 7.61], [0.71, 4.22, 0.79], [2.74, 5.89, 0.57], [10.76, 2.35, 8.24], [9.31, 6.75, 9.38], [2.32, 8.74, 11.05], [7.08, 7.61, 8.21], [8.8, 3.16, 1.18], [3.37, 5.32, 5.35], [6.64, 5.53, 9.93], [6.96, 9.04, 10.23], [8.43, 9.27, 5.53], [4.69, 3.55, 7.3], [6.42, 5.66, 5.14], [7.08, 0.15, 4.78], [5.18, 10.88, 9.21], [0.76, 9.9, 1.43], [9.33, 8.47, 3.34], [1.59, 2.24, 10.49], [3.86, 0.08, 5.53], [4.59, 8.02, 9.46]], "Ta": [[7.6, 4.09, 0.08], [7.76, 7.16, 10.13], [9.32, 3.49, 7.91], [2.95, 7.27, 9.99], [8.09, 10.18, 0.18], [6.43, 1.24, 8.98], [2.05, 4.22, 10.31], [9.91, 4.97, 4.83], [2.6, 9.52, 1.9], [1.45, 1.62, 8.49], [0.48, 9.83, 10.69], [8.27, 10.19, 3.78], [0.05, 6.83, 8.49], [4.15, 1.78, 6.24], [5.25, 7.48, 2.44], [5.75, 9.21, 8.47], [2.25, 1.93, 1.22], [5.38, 4.73, 8.61], [3.75, 9.31, 5.22], [11.03, 0.24, 5.42], [1.71, 6.21, 5.35], [9.03, 7.04, 2.13]], "Ti": [[7.66, 0.36, 6.53], [1.4, 6.15, 1.92], [1.48, 3.15, 4.32], [10.59, 3.18, 1.66], [7.21, 6.23, 6.7], [5.0, 4.63, 5.62], [4.5, 4.99, 1.23], [9.96, 8.2, 5.51]]}}, "density": {"method": "The volume that VASP's r²SCAN+rVV10 gave after the learned potential's quench.", "known_error": "It was 4% from the measured density (root mean square) in 45 oxide glasses and dense films.", "g_per_cm3": 6.59}, "thermal_conductivity": {"method": "Calculated by the harmonic theory of Allen and Feldman, in r²SCAN+rVV10 without spin, by our plane-wave PAW DFT code. That relaxed the cell's atoms again at its volume, to 0.003 eV/Å, and found its force constants by perturbation theory, at 500 eV and Γ. They were interpolated to 4×4×4 wavevectors, with the long-ranged forces of the Born charges. A mode's diffusivity sums its couplings to the others by the heat flux, and we gave that sum's delta function a Gaussian's standard deviation of 1.1 meV, which is four spacings of the lower half of the modes. The modes have Bose–Einstein statistics, and the structure is frozen at every temperature. Anharmonicity, the long free paths of sound waves, any electrons' heat and a film's interfaces are left out.", "known_error": "It usually reads low, and it failed its check on films. For about 55 bulk oxide glasses at room temperature, it gave a median 0.8 of the measured value, and 0.65 to 1.1 for eight in ten. About a quarter of those were measured as diffusivities, which we multiplied by our own heat capacities. For 19 oxide and nitride films the median was 0.8 too, but that range was 0.5 to 1.6, and it predicted the changes between one laboratory's films no better than assuming none. In–Zn and In–Ga–Zn oxides read 0.45 to 0.75, and no oxide of Hf or Zr could be checked. Other temperatures are nearly unchecked, and the cold values can be much lower still, as Si₃N₄'s was at 100 K.", "cautions": ["Some of these results are doubtful; see the notes after them."], "at_300_k_w_per_m_k": 0.663, "along_x_y_and_z_at_300_k_w_per_m_k": [0.652, 0.672, 0.666], "by_temperature_w_per_m_k": {"100 K": 0.342, "150 K": 0.462, "200 K": 0.549, "250 K": 0.614, "300 K": 0.663, "400 K": 0.729, "500 K": 0.768, "600 K": 0.792}, "notes_on_the_results": {"cautions": ["In this cell, some interpolated modes away from Γ are imaginary, and are left out."]}}, "dielectric_response": {"method": "Perturbation theory in r²SCAN+rVV10 by our DFT code, on a shifted 2×2×2 mesh, with the ions' part from the harmonic modes at Γ. One soft mode can dominate that part in a cell.", "known_error": "These weren't themselves checked against measurements. In 356 oxide cells both constants were a median 2% above those of a method in VASP, whose static constant erred by about 25% against measured oxides. That one was 1.6 to 1.8 times too high for five of nine films with much La or Zr, and only 0.4 to 0.6 of the four highest measured constants, those of Nb₂O₅, SrTa₂O₆, LaLuO₃ and a bismuth borate.", "electronic_dielectric_constant": 4.37, "static_dielectric_constant": 22.9, "mean_born_charges_e": {"O": -2.49, "Ta": 6.3, "Ti": 4.74}}, "run_times": ["r²SCAN+rVV10 relaxation, perturbation theory with a field and Allen–Feldman sums in our DFT code (101 atoms): 591 s on 16 vCPUs (AMD EPYC)."]}